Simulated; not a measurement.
{"formula": "SrAl2As2O7", "space_group": "R32", "property": "electronic permittivity and Born charges", "method": {"name": "HSE06 perturbation theory, with the ions held, on the structure from r²SCAN", "program": "dft", "known_error": "In our tests of HSE06 on 19 crystals without moments, the electronic permittivity was typically 2% from the measured one, and at worst 35% too low."}, "notes": ["The indices and the reflectance, at normal incidence, hold well below the gap and above the vibrations, and the polarisability is by Clausius and Mossotti's relation. A single permittivity is a mean over directions, and the single index and the reflectance follow from the mean electronic permittivity. The principal indices are listed lowest first, and the birefringence is their spread.", "Tensors have x along a and y in the plane of a and b, and a Born tensor is that of the atom at its site's listed position, with a row for each direction of the field. An element's sites are numbered in the structure's order.", "The structure's stability wasn't tested in HSE06.", "The remaining notes are on the crystal's structure and ground state.", "The gap in r²SCAN is typically 20 to 30% too narrow, by our tests."], "structure": {"cell": {"a": 5.2, "c": 23.623}, "sites": [["Sr", "3a", 0, 0, 0], ["Al", "6c", 0, 0, 0.4283], ["As", "6c", 0, 0, 0.2284], ["O", "3b", 0, 0, 0.5], ["O", "18f", 0.0123, 0.4052, 0.9334]], "relaxed_in": "r²SCAN", "starting_structure": "a calculated one from the Open Quantum Materials Database"}, "values": {"electronic_permittivity": 2.85, "refractive_index": 1.69, "principal_refractive_indices": [1.626, 1.72, 1.72], "birefringence": 0.094, "reflectance_below_the_gap": 0.066, "electronic_polarisability_Å3_per_formula_unit": 16.8, "electronic_permittivity_tensor": [[2.96, 0, 0], [0, 2.96, 0], [0, 0, 2.64]], "born_charges_e": [{"site": "Sr", "mean": 2.57, "tensor": [[2.46, 0, 0], [0, 2.46, 0], [0, 0, 2.79]]}, {"site": "Al", "mean": 2.66, "tensor": [[2.84, 0.28, 0], [-0.28, 2.84, 0], [0, 0, 2.31]]}, {"site": "As", "mean": 2.42, "tensor": [[2.71, 0.07, 0], [-0.07, 2.71, 0], [0, 0, 1.82]]}, {"site": "O1", "mean": -1.86, "tensor": [[-1.6, 0, 0], [0, -1.6, 0], [0, 0, -2.38]]}, {"site": "O2", "mean": -1.81, "tensor": [[-2.1, -0.65, 0.35], [-0.74, -1.88, 0.68], [0, 0.37, -1.44]]}]}, "ground_state": {"method": "r²SCAN", "program": "dft", "energy_above_hull_meV_per_atom": 1, "magnetic_order": "none"}, "run_times": {"this_property": ["HSE06 single point (12 atoms, 16 k-points): 7 s on 16 vCPUs (AMD EPYC).", "HSE06 DFPT permittivity and Born charges with their ground state (12 atoms, 16 k-points, further k-points of its own for the field's response): 29 s on 16 vCPUs (AMD EPYC).", "Together these used 9.6 vCPU-minutes."]}}